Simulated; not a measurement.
{"property": "energy of a planar fault", "host": "GaN", "host_structure": "wurtzite", "fault": "inversion domain boundary of the type IDB* on (1 0 -1 0)", "condition": "−3% of normal strain", "series": ["The inversion domain boundary of the type IDB* on (1 0 -1 0) in wurtzite GaN, by normal strain"], "definition": "The energy is the excess over the perfect crystal, for each unit of the fault's area. The two elements change places across the boundary, and one side is shifted by c/2, so that as built no like atoms bond. The strain lies along the normal, with the plane's lattice held, and the crystal free to shear. Every functional's energy is at r²SCAN's constant normal stress, and counts the work done against that, which is most of the strain's effect, so their agreement on it says little.", "method": "r²SCAN, with plane waves and PAW, in a periodic cell of 88 atoms with no vacuum, and two boundaries in its 59 Å. Its structure was searched for in the unstrained neutral crystal. The learned potential PET-MAD relaxed 4 shaken starts, and 4 in cells doubled in the plane. r²SCAN relaxed the ideal structure, the potential's lowest and a shake of the best, with the atoms and the cell's third vector free. No atom was added or removed. The best was then shaken and relaxed again with the normal strain, so a quite different form that this favours would be missed. The plane waves faded out smoothly about a cutoff of 510 eV, with Gaussian smearing of 0.01 eV, and energies are taken to zero width. It was relaxed on 9×5×1 k-points, and its energy is on 14×9×1. The DFT code's search for lower electronic states ran on each final structure, and included magnetic ones. HSE06, PBEsol and LDA repeated it as single points on r²SCAN's structures, at 480, 480 and 480 eV. The structures were scaled by 1.000 for PBEsol and 0.991 for LDA, which brings the pure host to that functional's own volume. HSE06 took the coarser mesh, and its energies add r²SCAN's change from that to the finer one. TASK gave band edges alone. There is no spin–orbit coupling, and no vibration or temperature. Neighbours are listed out to 2.37 Å, or to 1.22 times the nearest one's distance if that is more.", "known_errors": "Boundaries of this sort haven't been checked against measurements. Cells half as long again moved 14 faults' energies by 1.2 mJ/m² (0.5%) on average, and at most by 9 (2.5%). A search with about three times the starts changed none of 19 boundaries drawn at random. The effect of strain or of carriers hasn't been checked against measurements.", "fault_energy_mJ_per_m2": {"r2SCAN": 370, "HSE06": 354, "PBEsol": 370, "LDA": 401}, "agreement": "The methods agree on the sign. They span 47, or 13% of their mean size.", "band_edges": {"about": "These are one-electron levels of the repeated cell, with no exciton. Each shift is from the perfect crystal's edge, aligned by the atoms' potentials midway between faults, and a narrowing over the gap means that the bands overlap. r²SCAN looked for the edges at the crystal's valleys and along lines of the plane's zone, and the other functionals took its best k-points, which are in the cell's first two reciprocal vectors. A share is a level's within 4 Å of a fault's middle, where 27% of the atoms lie. A level that the fault binds weakly or repels depends on the faults' spacing. A shift away from the gap comes from the repetition, and a lone fault has none. Against 12 measured falls of an exciton's energy at stacking faults, HSE06's narrowing had a median error of 23% (0.03 eV). It was within 15% for six of seven faults in 4H-SiC and 78% too large for the (4,1) fault, and 31 to 52% too small in GaN, ZnO and GaAs. Other boundaries' levels weren't checked. Cells half as long again moved five narrowings by 0.02 eV (14%) on average, and more than doubled 3C-SiC's, which is polar.", "HSE06": {"perfect_gap_eV": 3.286, "narrowing_eV": -0.025, "last_filled_level": {"shift_eV": -0.009, "share_near_a_fault": 0.29, "k_in_the_plane": [0.0, 0.0]}, "first_empty_level": {"shift_eV": 0.016, "share_near_a_fault": 0.24, "k_in_the_plane": [0.0, 0.0]}}, "r2SCAN": {"perfect_gap_eV": 2.417, "narrowing_eV": -0.024, "last_filled_level": {"shift_eV": -0.008, "share_near_a_fault": 0.29, "k_in_the_plane": [0.0, 0.0]}, "first_empty_level": {"shift_eV": 0.016, "share_near_a_fault": 0.25, "k_in_the_plane": [0.0, 0.0]}}, "TASK": {"perfect_gap_eV": 3.151, "narrowing_eV": -0.026, "last_filled_level": {"shift_eV": -0.006, "share_near_a_fault": 0.3, "k_in_the_plane": [0.0, 0.0]}, "first_empty_level": {"shift_eV": 0.02, "share_near_a_fault": 0.24, "k_in_the_plane": [0.0, 0.0]}}, "agreement_on_the_narrowing": "The methods agree on the sign. They span 0.002, or 8% of their mean size."}, "at_the_fault_r2SCAN": {"energy_for_each_cell_of_the_plane_meV": 380.8, "area_of_that_cell_ang2": 16.51, "on_the_coarser_mesh_mJ_per_m2": 370, "expansion_along_the_normal_ang": 0.037, "nearest_inequivalent_atoms": [{"element": "Ga", "height_ang": -4.47, "neighbours_ang": "3 N at 1.924, 1 N at 1.941", "bader_charge_e": 1.68}, {"element": "N", "height_ang": -4.46, "neighbours_ang": "3 Ga at 1.924, 1 Ga at 1.941", "bader_charge_e": -1.68}, {"element": "Ga", "height_ang": -3.6, "neighbours_ang": "3 N at 1.926, 1 N at 1.936", "bader_charge_e": 1.68}, {"element": "N", "height_ang": -3.6, "neighbours_ang": "3 Ga at 1.926, 1 Ga at 1.936", "bader_charge_e": -1.68}, {"element": "Ga", "height_ang": -1.79, "neighbours_ang": "2 N at 1.905, 2 N at 1.929", "bader_charge_e": 1.7}, {"element": "N", "height_ang": -1.79, "neighbours_ang": "2 Ga at 1.908, 2 Ga at 1.929", "bader_charge_e": -1.68}, {"element": "Ga", "height_ang": -0.96, "neighbours_ang": "2 N at 1.908, 1 N at 1.918, 1 N at 1.971", "bader_charge_e": 1.68}, {"element": "N", "height_ang": -0.96, "neighbours_ang": "2 Ga at 1.905, 1 Ga at 1.918, 1 Ga at 1.971", "bader_charge_e": -1.69}]}, "perfect_crystal_r2SCAN": {"space_group": "P6_3mc (186)", "unstrained_cell_to_which_the_indices_refer": {"a_ang": 3.184, "b_ang": 3.184, "c_ang": 5.184, "alpha": 90.0, "beta": 90.0, "gamma": 120.0}, "bulk_modulus_at_fixed_shape_and_sites_GPa": 197, "unstrained_gap_eV": 2.37, "stress_xx_yy_zz_GPa_tension_positive": [-4.6, -3.1, -11.4], "atoms": [{"element": "Ga", "neighbours_ang": "1 N at 1.920, 2 N at 1.927, 1 N at 1.939", "bader_charge_e": 1.68}, {"element": "N", "neighbours_ang": "1 Ga at 1.920, 2 Ga at 1.927, 1 Ga at 1.939", "bader_charge_e": -1.68}]}, "structure_r2SCAN": {"space_group": "Pnnm (58)", "cell_ang": [[3.184, 0.0, 0.0], [0.0, 5.184, 0.0], [0.0, 0.0, 58.911]], "atoms_ang": ["Ga 0.001 -0.045 0.861", "N 0.001 3.200 0.873", "Ga 1.593 2.547 1.742", "N 1.593 0.608 1.730", "Ga 1.593 -0.045 3.536", "N 1.593 3.200 3.548", "Ga 0.001 2.547 4.416", "N 0.001 0.608 4.404", "Ga 0.001 -0.044 6.210", "N 0.001 3.200 6.222", "Ga 1.593 2.547 7.090", "N 1.593 0.608 7.078", "Ga 1.593 -0.043 8.886", "N 1.593 3.201 8.897", "Ga 0.001 2.543 9.757", "N 0.001 0.607 9.752", "Ga 0.001 -0.044 11.568", "N 0.001 3.211 11.566", "Ga 1.593 2.569 12.399", "N 1.593 0.597 12.394", "N 1.593 2.628 14.316", "Ga 1.593 0.657 14.311", "N 0.001 0.014 15.144", "Ga 0.001 3.270 15.142", "N 0.001 2.618 16.958", "Ga 0.001 0.683 16.953", "N 1.593 0.025 17.813", "Ga 1.593 3.269 17.824", "N 1.593 2.618 19.632", "Ga 1.593 0.679 19.620", "N 0.001 0.025 20.488", "Ga 0.001 3.270 20.500", "N 0.001 2.618 22.306", "Ga 0.001 0.678 22.294", "N 1.593 0.026 23.162", "Ga 1.593 3.270 23.174", "N 1.593 2.618 24.980", "Ga 1.593 0.678 24.968", "N 0.001 0.026 25.837", "Ga 0.001 3.271 25.849", "N 0.001 2.618 27.654", "Ga 0.001 0.678 27.642", "N 1.593 0.026 28.511", "Ga 1.593 3.271 28.523", "N 1.593 2.618 30.329", "Ga 1.593 0.678 30.317", "N 0.001 0.026 31.186", "Ga 0.001 3.271 31.198", "N 0.001 2.618 33.003", "Ga 0.001 0.678 32.991", "N 1.593 0.025 33.860", "Ga 1.593 3.270 33.872", "N 1.593 2.618 35.678", "Ga 1.593 0.678 35.666", "N 0.001 0.026 36.534", "Ga 0.001 3.271 36.545", "N 0.001 2.617 38.352", "Ga 0.001 0.676 38.342", "N 1.593 0.026 39.208", "Ga 1.593 3.275 39.213", "N 1.593 2.606 41.021", "Ga 1.593 0.678 41.023", "N 0.001 0.036 41.850", "Ga 0.001 3.249 41.855", "Ga 0.001 -0.023 43.767", "N 0.001 3.190 43.771", "Ga 1.593 2.548 44.598", "N 1.593 0.619 44.600", "Ga 1.593 -0.049 46.408", "N 1.593 3.200 46.413", "Ga 0.001 2.549 47.279", "N 0.001 0.609 47.269", "Ga 0.001 -0.045 49.076", "N 0.001 3.200 49.087", "Ga 1.593 2.548 49.956", "N 1.593 0.608 49.943", "Ga 1.593 -0.045 51.749", "N 1.593 3.200 51.761", "Ga 0.001 2.547 52.630", "N 0.001 0.608 52.618", "Ga 0.001 -0.045 54.424", "N 0.001 3.200 54.436", "Ga 1.593 2.547 55.304", "N 1.593 0.608 55.292", "Ga 1.593 -0.045 57.098", "N 1.593 3.200 57.110", "Ga 0.001 2.547 57.979", "N 0.001 0.608 57.967"]}, "run_times": ["r²SCAN relaxation of the perfect crystal, in the DFT code (4 atoms): 12 s on 8 vCPUs (AMD EPYC).", "a search of a boundary's structures on the learned potential PET-MAD (88 atoms): 112 s on 16 vCPUs (AMD EPYC).", "r²SCAN relaxation of a fault, with single points of it and of the perfect crystal, in the DFT code, in which at least one calculation stopped for want of memory (88 atoms): 1,019 s on 16 vCPUs (AMD EPYC).", "r²SCAN relaxation of a fault under its strain or carriers, with single points of it and of the perfect crystal, in the DFT code, in which at least one calculation stopped for want of memory (88 atoms): 2,193 s on 16 vCPUs (Intel Xeon).", "HSE06 single points on r²SCAN's structures, in the DFT code (88 atoms): 950 s on 32 vCPUs (Intel Xeon).", "PBEsol search for the perfect crystal's volume, in the DFT code (4 atoms): 4 s on 8 vCPUs (AMD EPYC).", "PBEsol single points on r²SCAN's structures, in the DFT code (88 atoms): 79 s on 32 vCPUs (Intel Xeon).", "PBEsol single points on r²SCAN's structures, in the DFT code (88 atoms): 225 s on 16 vCPUs (Intel Xeon).", "LDA search for the perfect crystal's volume, in the DFT code (4 atoms): 4 s on 8 vCPUs (AMD EPYC).", "LDA single points on r²SCAN's structures, in the DFT code (88 atoms): 86 s on 32 vCPUs (Intel Xeon).", "LDA single points on r²SCAN's structures, in the DFT code (88 atoms): 308 s on 16 vCPUs (Intel Xeon).", "TASK single points on r²SCAN's structures, in the DFT code (88 atoms): 102 s on 32 vCPUs (AMD EPYC).", "TASK single points on r²SCAN's structures, in the DFT code (88 atoms): 360 s on 16 vCPUs (Intel Xeon)."]}